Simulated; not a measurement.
{"material": "amorphous Sb₂₁Ge₁₀Te₅₉Se₁₀", "family": "infrared chalcogenide glasses", "design": {"base": "Te", "second": "Se", "second_percent": 10, "third": "Ge", "third_percent": 10, "fourth": "Sb", "fourth_percent": 21}, "nominal_atomic_percent": {"Ge": 10.0, "Sb": 21.0, "Se": 10.0, "Te": 59.0}, "method": "One cell of this glass, which learned potentials quenched from the melt and DFT then relaxed. One cell's values scatter about the glass's. The melts were cooled under a load, which was chosen to bring six trial glasses near their measured densities. So fast a quench leaves more disorder than a real glass has, and the composition may really crystallise or unmix. VASP then calculated the cells in r²SCAN+rVV10 at one k-point, without spin. A cell counts as relaxed if no force is over 0.15 eV/Å. A learned potential proposes how the ions follow a strain or a field, and directions in which it slides are pinned. That can leave one cell's modulus a fifth too high. The moduli are Voigt's averages, an upper bound. Neighbours are counted within 0.4 Å of the sum of their covalent radii but not across four-membered rings, and their means are over the atoms. The mean bond length averages each kind of bond's median. The formation energy is from the elements' crystals and molecules, whose runs had their own cutoff and k-meshes, with no correction. The electrons' responses are plain r²SCAN's. The spectrum is of independent electrons on a finer mesh, with the empty bands raised by HSE06's shift. Tauc's line is fitted where α is 100,000 to 400,000 per cm. The index is at 1550 nm, from that spectrum alone. The index leaves out the defects' absorption, below the Tauc gap or under 0.25 eV in r²SCAN. A nearly gapless cell's index can be a fifth from the others'.", "check_against_measurements": {"summary": "Against measurements on chalcogenide films and glasses, this method's mean error, and its root-mean-square error in a change, were: density 3% low and 4% (32 cases, and 1 with no value); Young's modulus 14% low and 20% (32 cases); index 7% high and 11% (18 cases); dielectric constant κ 4% high and 24% (8 cases, and 2 with no value); Tauc gap 22% low and 29% (27 cases). Over amorphous materials of all sorts, they were 1% high and 2% for 50 bond lengths, and 1% high and 13% for 53 coordination numbers. Between like materials the Tauc gap did no better than predicting no change. There were too few cases to judge dielectric constant κ. No formation energy or thermal conductivity was compared.", "properties": {"density": {"bar": "met", "least_change_taken_as_resolved": "10%"}, "Young's modulus": {"bar": "missed, with an error in a change of 20%, against a bar of 13% and 44% for predicting no change", "least_change_taken_as_resolved": "22%"}, "refractive index": {"bar": "missed, with an error in a change of 11%, against a bar of 3.5% and 22% for predicting no change", "least_change_taken_as_resolved": "13%"}, "mean bond length": {"bar": "missed, with an error in a change of 2.7% among films, against a bar of 2% and 22% for predicting no change", "least_change_taken_as_resolved": "4%"}, "mean coordination number": {"bar": "missed, with an error in a change of 13% (15% among films), against a bar of 10% and 69% for predicting no change", "least_change_taken_as_resolved": "17%"}}, "failed": {"Tauc gap, between like materials": "an error in a change of 29%, against a bar of 9% and 24% for predicting no change"}}, "atoms_in_the_cell": {"Ge": 10, "Sb": 20, "Se": 10, "Te": 58}, "density_g_per_cm3": 5.596, "youngs_modulus_gpa": 19.98, "mean_coordination": 2.673, "mean_bond_length_angstrom": 2.803, "formation_energy_ev_per_atom": 0.008, "refractive_index": 4.777, "tauc_gap_ev": 0.647, "bulk_modulus_gpa": 16.453, "shear_modulus_gpa": 7.699, "hse06_gap_between_levels_at_gamma_ev": 0.908, "failures": ["It gave no response to a field. Its Born charges missed their sum rule by over 0.1 e an atom, as a stalled run's can, and it is left out."], "structure_from_the_learned_potential": {"cubic_cell_side_angstrom": 14.867, "positions_angstrom": {"Ge": [[4.237, 0.139, 7.233], [7.364, 13.157, 6.167], [2.505, 1.681, 13.816], [7.401, 7.096, 3.922], [10.344, 13.387, 9.828], [12.145, 1.346, 5.19], [9.451, 10.18, 11.974], [4.576, 12.587, 4.715], [13.696, 13.57, 11.42], [2.42, 9.139, 7.994]], "Sb": [[5.665, 2.911, 10.857], [6.686, 12.154, 12.015], [4.462, 2.004, 2.152], [1.617, 5.415, 9.069], [10.081, 6.247, 11.466], [5.518, 3.798, 8.089], [0.352, 1.106, 2.407], [8.438, 1.567, 3.315], [2.447, 11.948, 10.361], [1.993, 5.121, 1.034], [11.641, 4.191, 8.001], [13.915, 4.09, 12.068], [13.039, 12.313, 3.017], [1.236, 1.091, 9.857], [10.154, 7.967, 0.519], [3.76, 10.271, 3.599], [11.403, 0.751, 1.334], [10.066, 4.938, 4.325], [9.16, 11.737, 1.625], [0.25, 9.695, 4.833]], "Se": [[10.028, 2.651, 5.779], [12.725, 10.567, 5.033], [6.307, 2.049, 4.72], [11.544, 14.726, 11.443], [11.096, 8.472, 12.775], [3.447, 14.67, 4.956], [7.87, 5.469, 5.59], [6.807, 13.061, 3.85], [0.161, 0.576, 12.188], [11.307, 10.372, 0.905]], "Te": [[14.615, 6.61, 13.318], [0.629, 9.214, 0.669], [12.67, 2.79, 2.974], [14.01, 2.765, 6.734], [0.026, 7.126, 2.479], [8.769, 4.909, 8.98], [0.347, 2.983, 14.842], [5.3, 11.924, 7.165], [8.073, 8.318, 10.441], [3.774, 6.988, 5.435], [5.047, 10.405, 10.517], [10.081, 13.044, 14.155], [12.778, 5.868, 0.656], [11.383, 4.222, 13.474], [13.024, 1.548, 9.067], [8.701, 3.919, 1.79], [11.281, 10.989, 10.204], [6.142, 5.692, 2.066], [14.77, 13.933, 4.547], [3.737, 8.995, 14.452], [3.132, 2.643, 7.175], [5.838, 5.656, 11.663], [4.364, 6.337, 8.64], [9.769, 8.085, 3.507], [1.783, 11.343, 6.562], [13.946, 11.514, 13.007], [1.875, 7.327, 11.268], [4.535, 11.211, 1.047], [4.025, 14.611, 10.163], [1.787, 12.244, 13.14], [7.007, 0.886, 6.936], [9.689, 12.055, 6.475], [3.788, 7.268, 2.587], [11.922, 6.423, 6.214], [2.294, 3.484, 11.188], [10.637, 13.873, 3.516], [1.025, 11.446, 2.457], [13.184, 5.784, 9.871], [8.055, 5.41, 13.316], [14.677, 12.916, 9.103], [8.692, 8.604, 7.782], [7.584, 9.237, 0.896], [6.98, 0.021, 1.15], [8.447, 0.479, 13.743], [2.34, 3.586, 3.412], [11.412, 8.655, 7.939], [7.762, 13.861, 9.89], [0.621, 9.603, 10.12], [0.22, 7.754, 7.224], [11.163, 14.218, 7.493], [1.175, 5.679, 5.567], [4.427, 3.556, 14.65], [4.64, 14.003, 12.904], [8.509, 2.495, 10.254], [13.765, 14.317, 0.547], [6.113, 9.022, 5.131], [6.308, 9.228, 13.242], [2.81, 14.757, 1.187]]}}, "structure_relaxed_by_dft": {"cubic_cell_side_angstrom": 14.99, "positions_angstrom": {"Ge": [[4.267, 0.079, 7.341], [7.487, 13.455, 6.121], [2.358, 1.612, 13.848], [7.537, 7.293, 3.901], [10.426, 13.234, 9.947], [12.229, 1.451, 5.335], [9.251, 9.497, 11.789], [4.675, 12.711, 4.727], [13.84, 13.709, 11.465], [2.532, 9.212, 8.046]], "Sb": [[5.656, 3.041, 10.968], [7.092, 12.05, 11.902], [4.262, 1.653, 2.226], [1.574, 5.606, 9.275], [9.956, 5.631, 11.916], [5.346, 3.825, 8.158], [0.252, 1.079, 2.416], [8.111, 1.394, 3.252], [2.54, 12.074, 10.308], [1.978, 4.895, 1.143], [11.727, 4.482, 8.11], [13.991, 4.302, 12.058], [12.955, 12.633, 2.891], [1.526, 1.252, 10.0], [10.171, 7.682, 0.614], [3.855, 10.336, 3.667], [11.498, 1.537, 1.347], [10.199, 4.886, 4.391], [9.579, 11.326, 1.675], [0.081, 9.855, 4.852]], "Se": [[10.113, 2.744, 5.921], [12.714, 10.693, 5.01], [6.137, 2.311, 4.773], [11.612, 14.667, 11.487], [10.922, 7.981, 12.769], [3.441, 14.744, 5.045], [7.924, 5.546, 5.493], [6.877, 13.313, 3.816], [14.927, 0.715, 12.223], [11.555, 9.954, 0.645]], "Te": [[14.811, 6.762, 13.486], [0.8, 9.388, 0.816], [13.119, 3.073, 3.326], [13.994, 3.143, 6.907], [14.775, 7.387, 2.478], [8.453, 5.211, 8.587], [0.222, 2.949, 14.95], [5.503, 12.069, 7.157], [7.82, 7.782, 9.928], [3.74, 7.025, 5.425], [5.32, 10.314, 10.545], [10.143, 12.608, 14.218], [12.902, 6.112, 0.758], [11.575, 3.985, 13.584], [13.798, 1.966, 9.46], [8.972, 3.734, 1.891], [11.322, 10.827, 10.6], [6.16, 5.815, 2.145], [14.7, 14.077, 4.581], [3.932, 9.234, 14.571], [2.95, 2.519, 7.412], [5.798, 5.752, 11.938], [4.257, 6.401, 8.745], [9.991, 8.162, 3.516], [1.895, 11.372, 6.542], [14.239, 11.74, 13.132], [1.893, 7.502, 11.495], [4.643, 11.379, 1.143], [4.381, 14.584, 10.368], [1.938, 12.454, 13.087], [6.938, 1.037, 6.897], [9.959, 12.462, 6.091], [3.87, 7.34, 2.544], [11.908, 6.642, 6.293], [2.51, 3.524, 11.43], [10.69, 14.586, 3.258], [0.876, 11.65, 2.615], [13.0, 6.126, 10.13], [7.819, 5.317, 13.794], [14.868, 12.959, 9.173], [8.852, 9.27, 7.77], [7.653, 9.272, 0.994], [6.912, 0.305, 0.782], [9.156, 0.285, 14.152], [2.355, 3.367, 3.548], [11.511, 8.852, 8.181], [7.902, 13.88, 9.739], [0.638, 9.699, 10.175], [0.311, 7.763, 7.468], [11.428, 14.116, 7.684], [1.255, 5.758, 5.677], [4.274, 3.476, 14.973], [5.109, 13.825, 12.981], [8.577, 3.028, 10.271], [13.592, 14.57, 0.58], [6.253, 9.267, 5.103], [6.519, 9.362, 13.332], [2.576, 14.713, 0.978]]}}, "run_times": ["melt and quench on a learned NEP in LAMMPS, and an anneal on PET-MAD-S 1.6, 6 runs (98 to 102 atoms): 907 to 1,454 s each on 4 vCPUs (AMD EPYC).", "r²SCAN+rVV10 relaxation in VASP, 6 runs (98 to 102 atoms): 782 to 2,384 s each on 16 vCPUs (AMD EPYC, Intel Xeon).", "r²SCAN response to a field in VASP, 2 runs (98 to 102 atoms): 2,359 to 2,889 s each on 16 vCPUs (Intel Xeon).", "r²SCAN+rVV10 elastic constants in VASP, 6 runs (98 to 102 atoms): 784 to 1,094 s each on 16 vCPUs (AMD EPYC, Intel Xeon).", "HSE06 levels in VASP, 4 runs (98 to 102 atoms): 102 to 276 s each on 16 vCPUs (AMD EPYC).", "r²SCAN optical spectrum in VASP, 4 runs (98 to 102 atoms): 491 to 978 s each on 16 vCPUs (AMD EPYC, Intel Xeon).", "r²SCAN response to a field in VASP, with no result, 2 runs: 73 to 133 s each on 16 vCPUs (AMD EPYC, Intel Xeon).", "r²SCAN+rVV10 force constants in VASP (102 atoms): 822 s on 16 vCPUs (AMD EPYC)."]}